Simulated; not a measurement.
{"formula": "RbLiPaS3", "space_group": "P2_1/m", "property": "refractive index and optical absorption", "method": {"name": "r²SCAN+rVV10 by independent particles, moved to HSE06's gap, without excitons, local fields, phonons or spin–orbit coupling", "program": "dft", "known_error": "We have no test on magnets, and in our tests on 54 other crystals with direct gaps over 1.2 eV, it missed the refractive index measured below the gap by 3% on average."}, "notes": ["Spin–orbit coupling, which is left out, splits a partly filled f shell, and may change the gap and this spectrum markedly.", "The onsets share the error of HSE06's gap. We have no test on such magnets, and in our tests on four magnetic dioxides of actinides HSE06 missed the measured gap by 0.3 eV on average.", "The remaining notes are on the crystal's structure and ground state.", "Few compounds of Pa have been made, so a missing competing phase is likelier than usual.", "A partly filled 5f shell has several states in r²SCAN, and a calculation can end in one that is up to 0.1 eV per atom above the lowest, with another gap and another ranking of the magnetic orders.", "r²SCAN puts the filled 5f levels of protactinium too high and the empty ones too low, so the real gap may be much wider than r²SCAN's.", "With spin–orbit coupling a gap in r²SCAN+rVV10 is usually too narrow, so it needn't be nearer the real one than the gap without.", "r²SCAN+rVV10 can choose the wrong magnetic order, or give one to a crystal that really has none."], "caution": "Some of these results are doubtful; see the notes after them.", "values": {"refractive_index_at_long_wavelengths": 2.07, "electronic_permittivity": 4.27, "refractive_index_at_589_nm": 2.24, "refractive_index_at_589_nm_by_polarisation": {"at 33° from a": 2.03, "at 54° from b": 2.32, "at 36° from b": 2.35}, "birefringence_at_long_wavelengths": 0.17, "birefringence_at_589_nm": 0.322, "abbe_number": null, "onset_of_direct_absorption_at_1_per_μm_eV": 2.18, "onset_above_band_gap_eV": 0.05, "onset_of_direct_absorption_at_10_per_μm_eV": 2.36, "direct_absorption_at_589_nm_per_μm": 0, "efficiency_of_an_ideal_solar_cell_0.5_μm_thick_by_direct_absorption_percent": 16.5}, "structure": {"cell": {"a": 8.883, "b": 4.14, "c": 9.216, "beta": 106.48}, "sites": [["Rb", "2e", 0.2067, 0.25, 0.2555], ["Li", "2e", 0.078, 0.25, 0.5934], ["Pa", "2e", 0.6807, 0.25, 0.1574], ["S", "2e", 0.1277, 0.25, 0.8676], ["S", "2e", 0.5327, 0.25, 0.8446], ["S", "2e", 0.8034, 0.25, 0.4546]], "relaxed_in": "r²SCAN+rVV10", "starting_structure": "a calculated one from the Alexandria database"}, "ground_state": {"method": "r²SCAN+rVV10", "program": "dft", "energy_above_hull_meV_per_atom": 30, "magnetic_order": "antiferromagnetic"}, "notes_on_the_results": {"notes": ["Every transition is moved up by 1.47 eV, which makes the least direct gap 2.14 eV, as in HSE06. That is also its band gap, to within 0.02 eV.", "The transition across r²SCAN+rVV10's least direct gap is forbidden or nearly so: its Kane energy 2|p|²/m is under 0.01 eV. No transition at that point up to 3.0 eV higher has a mean Kane energy of 1 eV.", "Some polarisation reaches 1 per μm at 2.15 eV, and at 2.30 eV all of them do, a spread of 0.16 eV. The first polarisation lies at 33° from b and the last at 33° from a, 82° apart.", "Up to 9 eV, the mean ε₂, smoothed by 0.1 eV, has peaks of 1.1 at 2.4 eV, 0.29 at 3.7 eV and 5.3 at 6.1 eV.", "The mean index doesn't rise from 656 nm to 486, where it is 2.17 and 2.01, so it has no Abbe number.", "Sunlight (AM1.5G) offers 11.9 mA/cm² above the band gap of 2.13 eV, of which a film 500 nm thick on a mirror, with no reflection at its front, absorbs 9.8. With only the radiative loss of a perfect absorber with that gap, a film's efficiency would be 16.5%. That is as uncertain as the absorption near the edge.", "The shift exceeds the gap that it corrects, so the strength of the absorption near the edge is uncertain. Where that absorption is strong, the index is uncertain too, even at long wavelengths. In a magnet one shift for all transitions is crude, and those within an ion's own shell, which colour many such crystals, are missing. With Pa, spin–orbit coupling could lower the edge by anything from almost nothing to about 1.2 eV, and no value from this spectrum is corrected for that. If p, d or f levels of Pa form a band edge, spin–orbit coupling mixes them, which can brighten a weak or forbidden transition, though not one that parity forbids, and can shrink the spread between polarisations. r²SCAN+rVV10 misplaces the f levels of Pa, so the transitions from or to them are unreliable.", "The remaining notes are on the crystal's structure and ground state.", "The crystal lies 30 meV per atom above another structure of this formula, one from OQMD in space group Cmcm.", "The ground state's moments on protactinium are the spins alone, without the orbital moments that spin–orbit coupling brings. The real moments on protactinium, and their order, may be quite different, or they may vanish."]}, "run_times": {"this_property": ["HSE06 single point with band energies, 2 runs (24 atoms, 18 k-points, bands at 6 k-points, spin-polarised): 11 to 13 min each on 32 vCPUs (Intel Xeon).", "PBEsol+U single point, 2 runs (24 atoms, 6 k-points, spin-polarised): 33 s to 5.3 min each on 4 vCPUs (Intel Xeon).", "PBEsol+U search for the lowest filling of the orbitals (24 atoms, 6 k-points, spin-polarised, light settings): 5.5 min on 4 vCPUs (Intel Xeon).", "r²SCAN+rVV10 single point with independent-particle optics, 2 runs (24 atoms, 72 k-points, spin-polarised): 2.7 min (1 k-point for the optics, 85 empty bands) and 60 min (164 empty bands, k·p interpolation between the k-points) on 16 vCPUs (Intel Xeon).", "Together these used 30 vCPU-hours."]}}